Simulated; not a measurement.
{"material": "Mg(0001) on S-ended Ti₂SC(0001) (211 MAX structure)", "family": "metal films on conducting carbides and nitrides", "design": {"metal": "Mg(0001)", "substrate": "Ti2SC(0001):S"}, "interface": "Mg(0001) on S-ended Ti₂SC(0001) (211 MAX structure)", "metal_structure": "hcp", "model": "A clean film on a clean face, at 0 K. It is strained to a common cell with at least six of its atoms to a layer, and never to a smaller one or a multiple of that, even where the two lattices match, so it usually meets the face at many different sites. The work of adhesion is the work to part them, or twice the metal's surface energy if that is less. The contact angle follows from it by the Young–Dupré equation.", "method": "r²SCAN+rVV10 with PAW at 450 eV, in the DFT code. The learned potential PET-MAD searched for the face's reconstruction and the film's placing, and DFT relaxed the lowest that it found, with the ceramic's lower half held and the film's outer layers rigid. There is no dipole correction. Each material's crystal and surface energy, and an insulator's band edges, were calculated once beforehand, and aren't among this design's timed runs.", "check_against_measurements": {"summary": "The work of adhesion was compared with published wetting, mostly read at second hand (Samsonov 1980, Xiao 1996, Nicholas 1998, Frage 2002, and others). Nearly all is of liquid drops, whose works were divided by 0.78, the median ratio of the liquids' measured tensions to the calculated surface energies. Only six pairs on these crystals were scored, too few for a verdict. Changes between Ag, Cu, Co and Ni on TiN were 0.89 J/m² off, against 1.68 for predicting none. The one change of substrate was 2.7 J/m² off, against a single doubtful angle for Co on ZrN, so the least change is supported only for a change of metal. On TiN and TiC, Ag, Cu, Co and Sn came out 0.5 to 1.2 J/m² too high. Pairs that reacted in the laboratory or were disputed were left out, though some are allowed here, such as Co on TiC. The angle was not scored, and the height is unchecked. Those six are all on the rock salt structure. Two that were found later, Cu on Mo₂C and Ag on Ti₂SnC, were missed by 0.1 and 0.2 J/m². The second was calculated to wet fully, so its value is just twice silver's surface energy. The other structures are unchecked, as are films of Sb, Bi and compounds.", "properties": {"work of adhesion": {"bar": "missed, with an error in a change of 1.30 J/m² where at most 0.45 was allowed, on 4 independent changes where 8 were needed", "least_change_taken_as_resolved": "1.5 J/m²"}}}, "warnings": ["This face's ending names its highest atoms, or an ionic crystal's highest cation, which needn't make up its whole outer plane."], "work_of_adhesion_J_per_m2": 1.33, "work_to_part_J_per_m2": 2.11, "work_to_part_before_sides_relax_J_per_m2": 2.41, "work_to_part_by_PET_MAD_J_per_m2": 1.62, "given_back_as_sides_relax_J_per_m2": {"film": 0.07, "ceramic": 0.23}, "contact_angle_degrees": 0, "metal_surface_energy_J_per_m2": 0.66, "ceramic_surface_energy_mean_of_both_faces_J_per_m2": 2.76, "first_layer_above_highest_ceramic_atom_angstrom": 1.96, "first_layer_to_nearest_ceramic_atom": {"Mg–S": {"least_angstrom": 2.41, "mean_angstrom": 2.45, "film_atoms": 7, "film_atoms_near_the_least": 7, "near_means_within_angstrom": 0.35}, "Mg–Ti": {"least_angstrom": 3.55, "mean_angstrom": 3.85, "film_atoms": 7, "film_atoms_near_the_least": 4, "near_means_within_angstrom": 0.35}, "Mg–C": {"least_angstrom": 4.58, "mean_angstrom": 4.95, "film_atoms": 7, "film_atoms_near_the_least": 4, "near_means_within_angstrom": 0.35}}, "in_the_top_angstrom_of_a_cell_of_the_bare_face": "1 S", "area_angstrom2": 61.9, "film_principal_strains": [0.0036, 0.0036], "angle_as_laid_between_film_shortest_in_plane_bond_and_face_shortest_repeat_degrees": 21.8, "k_mesh": [4, 4, 1], "crystals": ["Ti₂SC is indexed in P63/mmc, with a = 3.195 Å, c = 11.201 Å, as DFT relaxed it. It started from the Crystallography Open Database's entry 9008971, which PET-MAD relaxed first."], "structure_relaxed_by_PET_MAD": {"cell_angstrom": [[-1.598, 8.302, 0.0], [-7.989, 2.767, 0.0], [0.0, 0.0, 30.189]], "elements": ["S", "S", "S", "S", "S", "S", "S", "Ti", "Ti", "Ti", "Ti", "Ti", "Ti", "Ti", "C", "C", "C", "C", "C", "C", "C", "Ti", "Ti", "Ti", "Ti", "Ti", "Ti", "Ti", "S", "S", "S", "S", "S", "S", "S", "Ti", "Ti", "Ti", "Ti", "Ti", "Ti", "Ti", "C", "C", "C", "C", "C", "C", "C", "Ti", "Ti", "Ti", "Ti", "Ti", "Ti", "Ti", "Mg", "Mg", "Mg", "Mg", "Mg", "Mg", "Mg", "Mg", "Mg", "Mg", "Mg", "Mg", "Mg", "Mg", "Mg", "Mg", "Mg", "Mg", "Mg", "Mg", "Mg", "Mg", "Mg", "Mg", "Mg", "Mg", "Mg", "Mg"], "positions_angstrom": [[-1.585, 4.638, 14.95], [-6.373, 7.359, 14.946], [-8.012, 4.612, 14.952], [-4.812, 4.588, 14.975], [-7.939, 10.151, 14.968], [-3.202, 1.872, 14.968], [-3.183, 7.378, 15.041], [-3.182, 3.706, 13.356], [-7.985, 6.46, 13.364], [-1.593, 0.93, 13.362], [-6.404, 3.694, 13.354], [-1.585, 6.457, 13.364], [-6.379, 9.209, 13.352], [-4.794, 6.456, 13.365], [-7.985, 8.305, 12.176], [-4.785, 8.298, 12.182], [-6.384, 5.536, 12.178], [-3.188, 5.54, 12.184], [-4.788, 2.769, 12.179], [-1.595, 2.766, 12.178], [-1.598, 8.303, 12.183], [-1.593, 4.615, 11.069], [-6.388, 7.379, 11.068], [-7.987, 4.616, 11.069], [-4.789, 4.615, 11.071], [-7.986, 10.15, 11.07], [-3.193, 1.846, 11.071], [-3.192, 7.381, 11.076], [-3.195, 3.69, 9.363], [-7.989, 6.457, 9.363], [-1.598, 0.922, 9.363], [-6.391, 3.69, 9.363], [-1.598, 6.457, 9.363], [-6.391, 9.224, 9.363], [-4.793, 6.457, 9.363], [-1.598, 4.612, 7.686], [-6.391, 7.38, 7.686], [-7.988, 4.612, 7.686], [-4.793, 4.612, 7.686], [-7.988, 10.147, 7.686], [-3.195, 1.845, 7.686], [-3.195, 7.38, 7.686], [-7.989, 8.302, 6.503], [-4.793, 8.302, 6.503], [-6.391, 5.535, 6.503], [-3.195, 5.535, 6.503], [-4.793, 2.768, 6.503], [-1.598, 2.768, 6.503], [-0.0, 0.0, 6.503], [-3.196, 3.69, 5.5], [-7.989, 6.458, 5.5], [-1.598, 0.923, 5.5], [-6.391, 3.69, 5.5], [-1.598, 6.458, 5.5], [-6.391, 9.225, 5.5], [-4.794, 6.458, 5.5], [-6.829, 7.967, 17.242], [-4.745, 2.769, 16.777], [-4.398, 6.079, 16.882], [-3.604, 9.137, 16.846], [-1.758, 3.873, 17.242], [-9.394, 9.66, 16.86], [-7.155, 4.781, 17.212], [-6.061, 6.218, 19.591], [-5.545, 9.415, 19.473], [-3.646, 4.256, 19.476], [-3.11, 7.388, 19.465], [-1.038, 2.214, 19.594], [-8.615, 8.182, 19.598], [-6.52, 2.95, 19.466], [-6.746, 7.919, 22.126], [-4.692, 2.78, 22.126], [-4.235, 5.942, 22.126], [-3.779, 9.105, 22.126], [-1.724, 3.966, 22.126], [-9.256, 9.896, 22.126], [-7.202, 4.756, 22.126], [-6.061, 6.206, 24.689], [-5.605, 9.369, 24.689], [-3.55, 4.229, 24.689], [-3.094, 7.392, 24.689], [-1.04, 2.253, 24.689], [-8.572, 8.183, 24.689], [-6.518, 3.043, 24.689]]}, "structure_relaxed_by_DFT": {"cell_angstrom": [[-1.598, 8.302, 0.0], [-7.989, 2.767, 0.0], [0.0, 0.0, 30.189]], "elements": ["S", "S", "S", "S", "S", "S", "S", "Ti", "Ti", "Ti", "Ti", "Ti", "Ti", "Ti", "C", "C", "C", "C", "C", "C", "C", "Ti", "Ti", "Ti", "Ti", "Ti", "Ti", "Ti", "S", "S", "S", "S", "S", "S", "S", "Ti", "Ti", "Ti", "Ti", "Ti", "Ti", "Ti", "C", "C", "C", "C", "C", "C", "C", "Ti", "Ti", "Ti", "Ti", "Ti", "Ti", "Ti", "Mg", "Mg", "Mg", "Mg", "Mg", "Mg", "Mg", "Mg", "Mg", "Mg", "Mg", "Mg", "Mg", "Mg", "Mg", "Mg", "Mg", "Mg", "Mg", "Mg", "Mg", "Mg", "Mg", "Mg", "Mg", "Mg", "Mg", "Mg"], "positions_angstrom": [[-1.589, 4.622, 14.885], [-6.389, 7.363, 14.885], [-8.008, 4.615, 14.895], [-4.816, 4.589, 14.939], [-7.948, 10.144, 14.924], [-3.206, 1.868, 14.925], [-3.186, 7.375, 15.026], [-3.192, 3.699, 13.31], [-7.991, 6.456, 13.312], [-1.599, 0.93, 13.32], [-6.403, 3.687, 13.311], [-1.586, 6.45, 13.321], [-6.385, 9.212, 13.308], [-4.803, 6.45, 13.323], [-7.991, 8.305, 12.164], [-4.79, 8.294, 12.175], [-6.386, 5.533, 12.168], [-3.192, 5.539, 12.177], [-4.794, 2.767, 12.17], [-1.602, 2.762, 12.166], [-1.603, 8.302, 12.176], [-1.598, 4.61, 11.061], [-6.392, 7.379, 11.061], [-7.988, 4.613, 11.062], [-4.79, 4.612, 11.065], [-7.99, 10.15, 11.063], [-3.198, 1.841, 11.063], [-3.195, 7.378, 11.073], [-3.195, 3.69, 9.363], [-7.989, 6.457, 9.363], [-1.598, 0.922, 9.363], [-6.391, 3.69, 9.363], [-1.598, 6.457, 9.363], [-6.391, 9.224, 9.363], [-4.793, 6.457, 9.363], [-1.598, 4.612, 7.686], [-6.391, 7.38, 7.686], [-7.988, 4.612, 7.686], [-4.793, 4.612, 7.686], [-7.988, 10.147, 7.686], [-3.195, 1.845, 7.686], [-3.195, 7.38, 7.686], [-7.989, 8.302, 6.503], [-4.793, 8.302, 6.503], [-6.391, 5.535, 6.503], [-3.195, 5.535, 6.503], [-4.793, 2.768, 6.503], [-1.598, 2.768, 6.503], [0.0, 0.0, 6.503], [-3.196, 3.69, 5.5], [-7.989, 6.458, 5.5], [-1.598, 0.923, 5.5], [-6.391, 3.69, 5.5], [-1.598, 6.458, 5.5], [-6.391, 9.225, 5.5], [-4.794, 6.458, 5.5], [-6.806, 7.95, 17.184], [-4.739, 2.764, 16.748], [-4.332, 6.017, 16.889], [-3.663, 9.138, 16.842], [-1.756, 3.914, 17.184], [-9.349, 9.768, 16.89], [-7.157, 4.777, 17.143], [-6.063, 6.202, 19.545], [-5.572, 9.408, 19.461], [-3.629, 4.238, 19.467], [-3.117, 7.388, 19.464], [-1.057, 2.223, 19.539], [-8.605, 8.191, 19.557], [-6.523, 2.978, 19.449], [-6.757, 7.914, 22.059], [-4.702, 2.775, 22.059], [-4.246, 5.938, 22.059], [-3.79, 9.1, 22.059], [-1.735, 3.961, 22.059], [-9.267, 9.891, 22.059], [-7.213, 4.752, 22.059], [-6.072, 6.201, 24.622], [-5.616, 9.364, 24.622], [-3.561, 4.225, 24.622], [-3.105, 7.387, 24.622], [-1.051, 2.248, 24.622], [-8.583, 8.178, 24.622], [-6.528, 3.039, 24.622]]}, "work_of_adhesion_is_capped": "The calculated work to part is larger than the metal's own work of cohesion, so the work of adhesion is the latter. The work to part is the interface's, and a margin of under about 0.1 J/m² doesn't settle which would break first.", "run_times": ["search of a film's placings with PET-MAD (84 atoms): 43 s on 16 vCPUs (AMD EPYC).", "r²SCAN+rVV10 relaxation of a slab, 5 runs (28 to 84 atoms): 21 to 181 s each on 16 vCPUs (AMD EPYC)."]}